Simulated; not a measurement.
{"formula": "Y2MnSnO6", "space_group": "R3", "property": "magnetocrystalline anisotropy and orbital moments", "method": {"name": "r²SCAN with spin–orbit coupling, in the projected form, by second variation", "program": "dft", "known_error": "On insulators with first-row d³ or high-spin d⁵ ions in our tests, it missed the measured anisotropy by up to 0.35 meV per magnetic atom. On eight of those in the DFT code, second variation missed by up to 0.13 meV, which was half of that crystal's measured value, and gave the wrong sign for one with a tiny anisotropy. r²SCAN has no unique form for spins that can tilt. On 60 random magnets with small cells, in the DFT code but with older PAW data and coarser k-meshes, the spin–orbit part in its multicollinear form, which we trust less, differed from the projected form's by a median of 21%, and had the other sign for 6. In the projected form, second variation came within 10% of self-consistent runs for 56 of the 58 of those that had both."}, "notes": ["The anisotropy is for 0 K, and includes the dipolar energy.", "An element's sites are numbered as they come in the structure.", "The remaining notes are on the crystal's structure and ground state.", "In our tests on oxides of divalent Mn or Ni, the gap in r²SCAN with a U was mostly too narrow, by up to 1.8 eV.", "r²SCAN+U can choose the wrong magnetic order, or give one to a crystal that really has none."], "caution": "Some of these results are doubtful; see the notes after them.", "values": {"anisotropy_constant_MJ_per_m3": 0.017, "anisotropy_energy_meV_per_magnetic_atom": 0.014, "easy_axis": "[0 1 0]", "hard_axis": "[1 0.51 −0.40]", "direction_is_clear_of_the_known_error": false}, "structure": {"cell": {"a": 5.591, "c": 14.542}, "sites": [["Y", "3a", 0, 0, 0], ["Y", "3a", 0, 0, 0.4978], ["Mn", "3a", 0, 0, 0.2219], ["Sn", "3a", 0, 0, 0.7125], ["O", "9b", 0.05, 0.3446, 0.7791], ["O", "9b", 0.0592, 0.689, 0.283]], "relaxed_in": "r²SCAN+U (U = 1.7 eV on Mn)", "starting_structure": "a calculated one from the Alexandria database"}, "ground_state": {"method": "r²SCAN+U", "program": "dft", "energy_above_hull_meV_per_atom": 59, "magnetic_order": "antiferromagnetic"}, "notes_on_the_results": {"notes": ["In the calculated order, spins are opposed in 2/3 of the Mn–Mn pairs at 5.59 Å and in 2/3 at 5.82 Å. The real crystal's pattern can be another.", "Spin–orbit coupling is added to the collinear state by second variation. In r²SCAN the spin moments within atomic spheres are Mn ±4.15, O2 ±0.04 μB. This calculation leaves out the U, so its moments and gap differ from the ground state's. Without spin–orbit coupling, and on a rough k-mesh, the gap is about 2.0 eV.", "The easiest direction comes out as [0 1 0]. Spins along [1 0.49 0.28] cost 0.0142 meV per magnetic atom more, and along [1 0.51 −0.40], the hardest, 0.0459. The barrier between the first two is K = 0.0173 MJ/m³. K is less than semilocal functionals usually miss by in an insulator, so which direction is easier isn't settled. The order has less symmetry than the crystal, and this is for the domain whose spins are reversed by the shortest step along [110] and kept by that along b.", "In meV per magnetic atom, the energy along [1 0.49 0.28] less that along [0 1 0] is made of +0.0063 from spin–orbit coupling in second variation and +0.0079 from the dipolar fields between the atoms (without a sample's shape). Half the change in each element's spin–orbit energy is Y +0.0018, Mn +0.0037, Sn +0.0019, O −0.0009. That splits what two elements cause together equally between them, and would add up to the first part if second order were exact.", "Orbital moments projected on orthogonalised (Löwdin) atomic orbitals are all under 0.002 μB.", "The dipolar part is summed over the spin density of the run without spin–orbit coupling. It leaves out each atom's field on itself, taking an atom to be all the points that lie nearest to it. With touching spheres as the atoms, it would be +0.0055 meV per magnetic atom, in place of +0.0079.", "In its projected form, r²SCAN sees the spin density only along the direction that is being tested, so a tilt of the spins away from that direction has no exchange field.", "The finest k-mesh has 256 points, with a smearing of 0.05 eV. The directions are compared by their free energies at that smearing. The PAW data and the cutoff, of 594 eV, are the defaults of the DFT code."]}, "run_times": {"this_property": ["r²SCAN single point (20 atoms, 32 k-points, spin-polarised): 40 s on 4 vCPUs (Intel Xeon).", "NumPy and SciPy, dipolar sum over the spin density: 18 s on 4 vCPUs (Intel Xeon).", "r²SCAN single point with force-theorem magnetic anisotropy, continued from the converged state, 2 runs (20 atoms, 32 k-points, spin-polarised): 1.8 min and 7.5 min (256-point k-mesh for the non-self-consistent bands) on 4 vCPUs (Intel Xeon).", "Together these used 41 vCPU-minutes."]}}